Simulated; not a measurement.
{"step": "CHC(O)CHC(CH)O* + O* → CHC(O)CC(CH)O* + OH*", "face": "Ir(100)", "about": "Part of a network of reactions for the thermal atomic layer deposition of Ir on itself. The slab was cut from the crystal at rev-vdW-DF2's lattice (a = 3.859 Å), and is 7.7 Å thick, with its lowest 60% of atoms held. In rev-vdW-DF2 its surface energy is 22% above that of the lowest face that was tried, (111). In rev-vdW-DF2's tests of this slab with Cl, CO and an adatom, a finer k-mesh than the energies' moved an energy of adsorption by up to 0.009 eV (0.5%), a wider cell (where the site was the same) by 0.02 eV (0.9%), and more held layers by 0.06 eV (3.3%), where the percentages are of those energies' mean size. This face is as it was cut. A real clean Ir(100) takes on a denser, nearly hexagonal top layer, which many adsorbates undo, and which wasn't calculated.", "method": "Plane-wave PAW DFT in our DFT code. rev-vdW-DF2 made the structures and vibrations, from starts that learned potentials proposed, and r²SCAN+rVV10, optB88-vdW and RPBE are single points on those structures. optB88-vdW is close kin to rev-vdW-DF2, so their agreement shows little, and RPBE has no dispersion, so it binds large fragments too weakly. A star marks what is adsorbed. Each fragment is alone in its cell on a clean face, where a film that grows is crowded and rough. Energies are electronic, with no zero-point energy unless they say so. The slab is Ir80, with its lowest 48 atoms held, in a cell of 1.19 nm² by 25 Å, with a dipole correction. Its k-mesh is 2×2 shifted for structures and 3×3 shifted for energies, which are extrapolated from a Gaussian smearing of 0.2 eV. Each energy had a search for lower electronic states. rev-vdW-DF2's also tested for a magnet, and the other methods have spin only where it found one. Wavenumbers are with the slab held still, so by the reduced mass the stretch of a bond to one of its atoms is too low, by up to about half where that atom is much the lighter. Reactants and products are each at their lowest found, and apart, from runs that aren't among those timed here. Atoms count as bonded within 1.22 times the sum of their covalent radii plus 0.1 Å, and hollows of different stacking aren't told apart.", "search": "The learned potential PET-MAD began 18 scans and 40 guesses with the bonds half made, and refined the lowest, which it also tried at 24 other places. Another learned potential climbed from 32 copies of the lowest tops. DFT tried 2 of the lowest paths, and a lower one may exist. Moves between sites and conformers are taken to be faster than the step. One calculator jumped between all these structures, which is the likely cause of any warning on its trajectory's energy.", "known_errors": ["Against 15 barriers of small molecules on Ru, Rh, Ir and NiAl, derived from measurements (three are those of functionals that match molecular beams, one of them RPBE), the mean absolute error was 0.41 eV (46% of the mean size) in rev-vdW-DF2, 0.50 (55%) in r²SCAN+rVV10, 0.35 (39%) in optB88-vdW and 0.16 (18%) in RPBE. On average rev-vdW-DF2 put the 7 from the gas 0.56 eV (77%) too low, the 5 splittings on the surface 0.29 eV (31%) too low and the 3 recombinations 0.28 eV (22%) too high. In rev-vdW-DF2, 29 differences between them of over 0.2 eV (0.87 on average) were 58% off, and 86% had the right sign. So rev-vdW-DF2 missed our pass mark (0.2 eV and 25%, with differences under 50% off and 85% right in sign). RPBE met it. Trends between faces are barely tested. No measured case had a halogen, a precursor or a large ligand, or was on Mo or a silicide.", "A random 162 steps were searched again on PET-MAD alone, about three times as hard and from another seed. In rev-vdW-DF2 its top was over 0.1 eV lower (about 14% of a typical barrier) in 24, and that much higher in 11. Only 10 of the lower ones were converged saddles that lead to the products, and those were at most 0.5 eV lower.", "As a test of the program alone, VASP made r²SCAN+rVV10 single points on the same structures for 1099 steps of smaller fragments without spin. Its barriers differed from our DFT code's by a mean 0.004 eV (0.6% of their mean size), and by at most 0.03."], "outcome": "The top is a saddle that was converged on DFT's forces, with a negative curvature along its mode. DFT relaxations from its two sides gave the structures before and after it. Those could stop at 0.05 eV/Å, so either may be a shelf and no true minimum.", "top_above_the_reactants_eV": {"rev-vdW-DF2": 1.58, "r²SCAN+rVV10": 1.65, "optB88-vdW": 1.64, "RPBE": 1.67, "range": "0.09 eV, 6% of their mean size (0.07 eV without RPBE)"}, "reaction_energy_eV": {"rev-vdW-DF2": -0.42, "r²SCAN+rVV10": -0.37, "optB88-vdW": -0.45, "RPBE": -0.82, "range": "0.45 eV, 87% of their mean size (0.08 eV without RPBE)", "signs": "agree"}, "rates": {"about": "By transition-state theory, at kT/h over the highest in free energy of the top and the two sides, with no tunnelling, diffusion or count of equivalent paths. Where two fragments meet, a constant is per site, and is to be multiplied by both coverages. The adsorbate's atoms vibrate harmonically on a rigid slab, with imaginary modes and those under 50 cm⁻¹ raised to that, which understates the entropy of what is loosely bound.", "°C": [200, 300, 400], "forward": {"rev-vdW-DF2_zero_point_change_to_the_top_eV": -0.16, "rev-vdW-DF2_prefactor_over_the_top_at_300_°C_per_s": "5.8e+12", "log10_rate_constant_per_s": {"rev-vdW-DF2": [-2.4, 0.3, 2.2], "r²SCAN+rVV10": [-3.2, -0.3, 1.7], "optB88-vdW": [-3.1, -0.2, 1.7], "RPBE": [-3.3, -0.5, 1.6], "range": [0.9, 0.8, 0.6], "range_without_RPBE": [0.8, 0.6, 0.5]}}, "backward": {"rev-vdW-DF2_zero_point_change_to_the_top_eV": -0.17, "rev-vdW-DF2_prefactor_over_the_top_at_300_°C_per_s": "2.5e+11", "log10_rate_constant_per_s": {"rev-vdW-DF2": [-8.0, -4.6, -2.3], "r²SCAN+rVV10": [-8.3, -4.9, -2.5], "optB88-vdW": [-9.1, -5.5, -3.0], "RPBE": [-13.3, -9.0, -6.0], "range": [5.3, 4.4, 3.7], "range_without_RPBE": [1.1, 0.9, 0.7]}}}, "in_rev-vdW-DF2": {"apart": {"CHC(O)CHC(CH)O*": "C to 2 Ir (×2); C to 1 Ir (×3); O to 1 Ir (×2)", "O*": "O to 2 Ir", "CHC(O)CC(CH)O*": "C to 2 Ir (×3)", "OH*": "O to 2 Ir"}, "along_the_path": {"before": {"eV_against_the_top_on_the_structures_mesh": -1.63, "parting_C5–H6_Å": 1.09, "forming_H6–O11_Å": 2.77, "bonded": "C to 2 Ir (×2); C to 1 Ir (×3); O to 1 Ir (×2); O to 2 Ir"}, "top": {"eV_against_the_top_on_the_structures_mesh": 0.0, "parting_C5–H6_Å": 1.54, "forming_H6–O11_Å": 1.21, "bonded": "C to 2 Ir (×2); C to 1 Ir (×3); O to 1 Ir (×2); O to 2 Ir"}, "after": {"eV_against_the_top_on_the_structures_mesh": -0.47, "parting_C5–H6_Å": 2.56, "forming_H6–O11_Å": 0.99, "bonded": "C to 2 Ir (×2); C to 1 Ir (×3); O to 1 Ir (×2); O to 2 Ir"}}, "at_the_top": {"bonds_to_the_slab_Å": {"C1–Ir(s)": [2.07, 2.07], "C3–Ir(s)": [2.45], "O4–Ir(s)": [2.06], "C5–Ir(s)": [2.06], "C7–Ir(s)": [2.34], "C8–Ir(s)": [2.06, 2.1], "O10–Ir(s)": [2.06], "O11–Ir(s)": [2.0, 2.12]}, "own_bonds_Å": {"C1–C3": 1.51, "C3–O4": 1.32, "C3–C5": 1.46, "C5–C7": 1.48, "C7–C8": 1.52, "C7–O10": 1.33, "H6–O11": 1.21}, "bader_charge_e": -1.71, "bader_charges_e": {"C1": -0.24, "C3": 0.63, "O4": -0.98, "C5": -0.27, "C7": 0.61, "C8": -0.24, "O10": -0.97, "O11": -0.87}, "work_function_eV": {"clean": 5.81, "with_it": 5.65}, "d_band_centre_of_the_bonded_atoms_when_clean_eV": -2.02, "largest_move_of_a_slab_atom_Å": 0.21, "wavenumbers_cm-1": "1467i 165 192 248 291 326 354 360 403 432 452 480 498 500 543 600 624 632 663 764 777 792 867 1073 1082 1084 1153 1175 1209 1217 1329 2954 2976", "structure_Å": "C1 0.00 0.00 1.61; H2 0.08 -0.64 2.51; C3 -0.04 1.48 1.90; O4 1.11 2.09 2.10; C5 -1.26 2.28 2.02; H6 -0.69 3.70 1.98; C7 -2.59 1.65 1.89; C8 -2.80 0.16 1.62; H9 -2.91 -0.45 2.53; O10 -3.70 2.36 2.08; O11 -0.26 4.75 1.56; Ir(s) 1.26 -0.45 0.04; Ir(s) -1.44 -0.47 0.20; Ir(s) 1.36 2.29 0.07; Ir(s) -1.45 2.32 -0.04; Ir(s) -4.13 -0.39 0.09; Ir(s) -4.24 2.38 0.09; Ir(s) 1.26 5.04 0.12; Ir(s) -1.53 5.07 0.04"}}, "run_times": ["a search for a fragment's poses with the learned potential PET-MAD (90 atoms): 698 s on 16 vCPUs (AMD EPYC).", "a search for a step's saddles with the learned potential PET-MAD (91 atoms): 1,509 s on 16 vCPUs (Intel Xeon).", "rev-vdW-DF2 search for a saddle and its ends in our DFT code, with the learned potential PET-MAD choosing the steps (91 atoms): 809 s on 16 vCPUs (AMD EPYC).", "rev-vdW-DF2 relaxation of a slab in our DFT code (80 atoms): 58 s on 16 vCPUs (Intel Xeon).", "rev-vdW-DF2 single point on a slab in our DFT code, with a search for lower electronic states, 3 runs (80 to 91 atoms): 29 to 774 s each on 16 vCPUs (AMD EPYC, Intel Xeon).", "r²SCAN+rVV10 single point on a slab in our DFT code, with a search for lower electronic states, 2 runs (80 to 91 atoms): 193 to 258 s each on 16 vCPUs (AMD EPYC).", "optB88-vdW single point on a slab in our DFT code, with a search for lower electronic states, 2 runs (80 to 91 atoms): 49 to 139 s each on 16 vCPUs (AMD EPYC, Intel Xeon).", "RPBE single point on a slab in our DFT code, with a search for lower electronic states, 2 runs (80 to 91 atoms): 56 to 82 s each on 16 vCPUs (AMD EPYC, Intel Xeon).", "searches for saddles and their ends with a learned potential, and not DFT (91 atoms): 22 s on one shared H100.", "rev-vdW-DF2 force constants of an adsorbate by finite differences in our DFT code, 2 runs (91 atoms): 831 to 2,322 s each on 16 vCPUs (AMD EPYC, Intel Xeon)."]}